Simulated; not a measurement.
{"formula": "NiVO4", "space_group": "Cm", "property": "spontaneous polarisation and its reversal", "method": {"name": "r²SCAN+U (U = 2.4 eV on Ni and 1 eV on V), with a search for a non-polar structure from which the Berry phase could be followed, at 0 K", "program": "The DFT code, with our own scripts for that search", "known_error": "The error of these figures isn't known, since our tests against measurement counted no such run."}, "notes": ["References were sought only in the crystal's primitive cell. An antipolar order that needs a larger cell wasn't tried, and could lie far lower, even below the crystal.", "The remaining notes are on the crystal's structure and ground state.", "In our tests on oxides, the gap in r²SCAN with a U missed measured ones by 0.5 eV on average, and was about as often too wide as too narrow.", "r²SCAN+U can choose the wrong magnetic order, or give one to a crystal that really has none."], "caution": "Some of these results are doubtful; see the notes after them.", "structure": {"cell": {"a": 8.667, "b": 6.354, "c": 5.606, "beta": 129.81}, "sites": [["Ni", "2a", 0, 0, 0], ["Ni", "2a", 0.4834, 0, 0.73], ["V", "2a", 0.0346, 0, 0.5371], ["V", "2a", 0.5175, 0, 0.2851], ["O", "2a", 0.2924, 0, 0.7937], ["O", "2a", 0.3066, 0, 0.2967], ["O", "2a", 0.6581, 0, 0.1639], ["O", "2a", 0.684, 0, 0.6812], ["O", "4b", 0.4872, 0.3123, 0.7264], ["O", "4b", 0.4887, 0.3053, 0.2503]], "relaxed_in": "r²SCAN+U (U = 2.4 eV on Ni and 1 eV on V)", "starting_structure": "a calculated one from the Alexandria database"}, "values": {"spontaneous_polarisation_μC_per_cm2": null, "switching_barrier_upper_bound_meV_per_atom": null, "polar_well_depth_upper_bound_meV_per_atom": null, "ideal_switching_field_upper_bound_MV_per_cm": null}, "ground_state": {"method": "r²SCAN+U", "program": "dft", "energy_above_hull_meV_per_atom": 136, "magnetic_order": "ferromagnetic"}, "notes_on_the_results": {"notes": ["Those differ slightly, which adds to the error of any difference between the runs, and can by itself fail a check.", "No polarisation or barrier is given. The reference is a non-polar structure halfway to the reversed crystal, but it came out with no gap, or one under 0.15 eV, which in a magnet may be a failing of the calculation. Each atom is taken straight to a nearby place of its kind in the reversed copy, so routes on which a group turns far, and most on which layers slide, aren't tried.", "Relaxed with its symmetry held, the reference has space group Imma, and came out 156 meV per atom above the crystal.", "With its own axes and origin, it has a = 5.936 Å, b = 6.571 Å and c = 7.109 Å, with Ni at 4e (0, 0.25, 0.2101), V at 4e (0, 0.25, 0.6008), O at 8h (0, 0.0419, 0.7442) and O at 8i (0.2269, 0.25, 0.45).", "Another reference, in space group P-1, lies 176 meV per atom above the crystal. It gives no polarisation, since it came out with no gap, or one under 0.15 eV, which in a magnet may be a failing of the calculation.", "Another reference, in space group Cmmm, lies 330 meV per atom above the crystal. It gives no polarisation, since it came out with no gap, or one under 0.15 eV, which in a magnet may be a failing of the calculation.", "Another reference, in space group P4/mmm, lies 425 meV per atom above the crystal. It gives no polarisation, since it came out with no gap, or one under 0.15 eV, which in a magnet may be a failing of the calculation.", "The lowest reference did relax, but we give no depth for the polar well where a calculation on its route failed or is in doubt.", "With a U this crystal's electrons have several states, which weren't searched again in the reference. That could therefore lie lower, so its energy, the well's depth and the field aren't given as values. Where a reference slides back into the crystal, it is relaxed again from a symmetric filling of the orbitals, which can leave it tens of meV per atom too high.", "The remaining notes are on the crystal's structure and ground state.", "The crystal's relaxation began in space group I4_1md with 12 atoms in the primitive cell, and didn't keep that symmetry."]}, "run_times": {"this_property": ["r²SCAN+U relaxation, 23 runs (12 atoms, spin-polarised): from 20 s (180 k-points, 2 steps) to 2.7 min (180 k-points, 26 steps) on 16 vCPUs, summing to 24 min.", "r²SCAN+U single point, 5 runs (12 atoms, spin-polarised): from 17 s (280 k-points) to 2.1 min (720 k-points) on 16 vCPUs, summing to 3.4 min.", "r²SCAN+U relaxation, 3 runs (12 atoms, spin-polarised): from 1.8 min (320 k-points, 5 steps) to 20 min (180 k-points, 25 steps) on 16 vCPUs, summing to 23 min.", "r²SCAN+U relaxation, with its SCF unconverged (12 atoms, 180 k-points, spin-polarised, 1 step): 54 s on 16 vCPUs (Intel Xeon).", "Together these used 14 vCPU-hours."]}}